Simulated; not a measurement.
{"formula": "Li3Ca2YbPb3", "space_group": "P-6m2", "property": "magnetic ground state among collinear orders", "method": {"name": "r²SCAN", "program": "dft", "known_error": "On compounds of Ce, Yb and the actinides in our tests, it told rightly whether a magnet has a net moment or is an antiferromagnet in 29 of 41, and gave moments to 30 of 43 that have no magnetic order. Its competing phases and elements may have used any of our builds. Put on one zero, their energies agreed within 0.13 meV per atom in nine of ten, but about one magnetic run in fifty ended in another state."}, "notes": ["The moments are spins alone, and a site's is that within a sphere whose radius is about 0.4 of its atom's shortest bond.", "The values with spin–orbit coupling rest on a further run, with no atom moved and the spins started along c. All the others leave it out.", "r²SCAN binds trivalent Yb too weakly, by about 0.6 eV for each Yb atom beyond its usual error, and divalent YbCl₂ by 0.4, in our tests against measurement. It also puts Yb's filled 4f levels too high, which narrows the gap of a compound of divalent Yb or closes it."], "caution": "Some of these results are doubtful; see the notes after them.", "values": {"magnetic_order": "antiferromagnetic", "kind_of_order_is_decided_in_this_method": true, "net_moment_μB_per_formula_unit": 0.0, "site_moments_μB": {"Yb": [0.3, -0.3]}, "with_spin_orbit": {"sizes_of_spin_moments_μB": {"Yb": 0.2}}, "without_it_on_the_same_k_points": {"sizes_of_spin_moments_μB": {"Yb": 0.29}}, "list_of_orders": [{"order": "the ground state's order (spins opposed in 2/3 of the Yb–Yb pairs at 4.90 Å and none at 11.01 Å)", "energy_meV_per_magnetic_atom": -17.6}, {"order": "spins opposed in 2/3 of the Yb–Yb pairs at 4.90 Å and all at 11.01 Å", "energy_meV_per_magnetic_atom": -17.5}, {"order": "spins opposed in none of the Yb–Yb pairs at 4.90 Å and all at 11.01 Å", "energy_meV_per_magnetic_atom": -0.2}, {"order": "parallel spins", "energy_meV_per_magnetic_atom": 0}]}, "structure": {"cell": {"a": 4.904, "c": 11.012}, "sites": [["Li", "1a", 0, 0, 0], ["Li", "2h", "1/3", "2/3", 0.3052], ["Ca", "2i", "2/3", "1/3", 0.1657], ["Yb", "1f", "2/3", "1/3", 0.5], ["Pb", "1c", "1/3", "2/3", 0], ["Pb", "2g", 0, 0, 0.351]], "relaxed_in": "r²SCAN", "starting_structure": "a calculated one from the Open Quantum Materials Database"}, "ground_state": {"method": "r²SCAN", "program": "dft", "energy_above_hull_meV_per_atom": 0}, "notes_on_the_results": {"notes": ["By their coarse meshes of k-points, the list's energies can be several meV off.", "Spins are opposed in 2/3 of the Yb–Yb pairs at 4.90 Å. The spins form alternating (100) layers, 4.2 Å apart. DFT often gives a metal weak moments that the real one lacks, so this one's may not be real.", "This is the lowest state found from five collinear starts. The list's distances and energies, per Yb, are from rougher runs with fewer k-points, on the structure relaxed from parallel spins. With the full k-points, and relaxed only where that promised a gain, this state lies 21 meV per Yb below parallel spins. Relaxing this order promised next to no gain, so its structure is the one to which the parallel start relaxed. The list leaves out the state without moments, which lies at +1.7.", "Spin–orbit coupling takes the ground state's density of states at the Fermi level from 0.58 to 0.76 per eV per atom. So large a change may come from a sharp peak, and is then unreliable."]}}